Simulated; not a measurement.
{"formula": "WO3", "space_group": "P4/nmm", "property": "Seebeck coefficient against doping and temperature", "of": {"carriers": "electrons"}, "method": {"name": "Boltzmann equation at a constant relaxation time, on r²SCAN's bands with spin–orbit coupling", "program": "The DFT code and BoltzTraP2 26.3.1", "known_error": "In our tests on 18 doped crystals with gaps under 1 eV in r²SCAN, it missed 76 measured coefficients by 24 μV/K in the median, and nine in ten by under 100."}, "notes": ["BoltzTraP2 interpolated the bands from 251 k-points that symmetry leaves distinct, and misses further points near the edges by about 1 meV.", "Each mass is that of one parabolic band with as many electrons and the same conductivity or Seebeck coefficient. Those are of the electrons alone, and count the undoped crystal's own among them.", "While one sign of carrier conducts, the coefficient depends on how the relaxation time changes with energy, and not on its length. The second set of values has scattering in proportion to the density of states, which in doped crystals missed measurements by more, nearly always falling short, and sometimes had the wrong sign.", "The highest power factor is sought among the dopings of 10¹⁷ to 10²¹ per cm³ that give the coefficient the carriers' own sign, and leave the Fermi level within 0.5 eV of the gap.", "Doping only moves the Fermi level in the static crystal's bands, which is crude at 10²¹ per cm³. Phonon drag and polarons are left out, and whether the crystal can be so doped or so heated isn't calculated.", "The remaining notes are on the crystal's structure and ground state.", "A real form can lie above another if it is made at high pressure or temperature. DFT can also misrank two forms, as r²SCAN puts rutile above anatase, and hcp Co above bcc."], "caution": "Some of these results are doubtful; see the notes after them.", "values": {"net_doping_per_cm3": [1e+18, 1e+19, 1e+20, 1e+21], "seebeck_coefficient_microvolt_per_K": {"300 K": [-497, -301, -117, -15], "600 K": [-567, -369, -174, -30], "900 K": [-467, -403, -210, -46]}, "seebeck_coefficient_with_scattering_by_density_of_states_microvolt_per_K": {"300 K": [-445, -257, -106, -10], "600 K": [-544, -347, -161, -21], "900 K": [-527, -388, -195, -32]}, "seebeck_coefficient_by_axis_microvolt_per_K": {"a": {"300 K": [-498, -302, -117, -15], "600 K": [-567, -369, -174, -30], "900 K": [-468, -403, -210, -46]}, "c": {"300 K": [-403, -208, -37, -9], "600 K": [-477, -280, -91, -25], "900 K": [338, -284, -132, -148]}}, "conductivity_over_relaxation_time_1e18_per_ohm_m_s": {"300 K": [0.097, 0.97, 9.4, 72], "600 K": [0.093, 0.93, 9.1, 72], "900 K": [0.16, 0.9, 8.7, 71]}, "conductivity_over_relaxation_time_by_axis_1e18_per_ohm_m_s": {"a": {"300 K": [0.15, 1.5, 14, 110], "600 K": [0.14, 1.4, 14, 110], "900 K": [0.24, 1.3, 13, 110]}, "c": {"300 K": [0.0006, 0.0053, 0.022, 0.034], "600 K": [0.00027, 0.0026, 0.016, 0.035], "900 K": [0.00055, 0.0017, 0.013, 0.042]}}, "undoped_seebeck_coefficient_microvolt_per_K": {"600 K": -562, "900 K": -384}, "undoped_seebeck_coefficient_with_scattering_by_density_of_states_microvolt_per_K": {"600 K": -776, "900 K": -542}, "undoped_seebeck_coefficient_by_axis_microvolt_per_K": {"a": {"600 K": -562, "900 K": -386}, "c": {"600 K": -595, "900 K": 674}}, "undoped_conductivity_over_relaxation_time_1e18_per_ohm_m_s": {"600 K": 0.0039, "900 K": 0.11}, "undoped_conductivity_over_relaxation_time_by_axis_1e18_per_ohm_m_s": {"a": {"600 K": 0.0058, "900 K": 0.16}, "c": {"600 K": 1e-05, "900 K": 0.0006}}, "undoped_carriers_of_each_sign_per_cm3": {"600 K": 3.5e+16, "900 K": 1e+18}, "fermi_level_above_the_conduction_band_bottom_eV": {"300 K": [-0.08, -0.02, 0.07, 0.45], "600 K": [-0.22, -0.1, 0.05, 0.45], "900 K": [-0.33, -0.19, 0.01, 0.45]}, "conductivity_mass_in_electron_masses": {"300 K": [0.29, 0.29, 0.3, 0.39], "600 K": [0.3, 0.3, 0.31, 0.39], "900 K": [0.32, 0.32, 0.32, 0.4]}, "seebeck_mass_in_electron_masses": {"300 K": [1.0, 1.0, 0.94, 0.5], "600 K": [0.89, 0.88, 0.82, 0.51], "900 K": [0.79, 0.79, 0.75, 0.51]}, "highest_power_factor_over_relaxation_time_1e10_W_per_m_K2_s": {"300 K": 14, "600 K": 28, "900 K": 40}, "doping_at_that_power_factor_per_cm3": {"300 K": 6e+19, "600 K": 1e+20, "900 K": 2e+20}, "seebeck_coefficient_at_that_power_factor_microvolt_per_K": {"300 K": -158, "600 K": -168, "900 K": -171}, "gap_of_these_bands_eV": 0.89}, "structure": {"origin_choice": 2, "cell": {"a": 5.3, "c": 3.97}, "sites": [["W", "2c", 0.25, 0.25, 0.0702], ["O", "2c", 0.25, 0.25, 0.5083], ["O", "4d", 0, 0, 0]], "relaxed_in": "r²SCAN", "starting_structure": "a calculated one from the Materials Project"}, "ground_state": {"method": "r²SCAN", "program": "dft", "energy_above_hull_meV_per_atom": 10, "magnetic_order": "none"}, "notes_on_the_results": {"notes": ["The undoped crystal's own electrons and holes change the coefficient by 10 μV/K or more up to 10¹⁸ per cm³ at 900 K, and the second set's often at heavier doping and lower temperature too. Those values hang on the gap, and on giving electrons and holes the same relaxation time. r²SCAN usually makes a gap too narrow. HSE06 gives these bands a gap of 1.70 eV.", "The bands have a gap of 0.89 eV, against a gap of 0.94 eV without spin–orbit coupling.", "Within 0.3 eV of their bottom, the conduction bands have minima at Γ (one valley).", "The undoped values hang on the gap, and the coefficient above all on the assumption that electrons and holes have the same relaxation time. At 600 K they hold only for a perfect crystal, since a real one's defects can outnumber so few carriers. At 300 K the gap is too wide for the sums to give them.", "The values without an axis are for grains of all orientations side by side. It can conduct under 5% as well along c as it does at best, so the coefficient there is of little use, and a few carriers of the other sign can set it.", "The remaining notes are on the crystal's structure and ground state.", "The crystal lies 10 meV per atom above another structure of this formula, a measured one (COD 2106293) in space group P-1.", "At its size, the gap in r²SCAN is typically 20 to 40% too narrow, by our tests, and can be under half the real one."]}, "run_times": {"this_property": ["r²SCAN+SOC single point with band energies, 4 runs (8 atoms, 160 k-points): from 5 s (bands at 27 k-points) to 9 s (bands at 116 k-points) on 16 vCPUs (AMD EPYC), summing to 29 s.", "BoltzTraP2, band interpolation and Boltzmann transport (8 atoms, 8 bands, 251 irreducible k-points): 12 s on 4 vCPUs (AMD EPYC).", "BoltzTraP2, band interpolation and search for valleys (8 atoms, 8 bands, 251 irreducible k-points): 10 s on 4 vCPUs (AMD EPYC).", "Together these used 9.2 vCPU-minutes."]}}